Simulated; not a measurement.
{"formula": "Na2SrNpBr8", "space_group": "P2/m", "property": "refractive index and optical absorption", "method": {"name": "r²SCAN+rVV10 by independent particles, moved to HSE06's gap, without excitons, local fields, phonons or spin–orbit coupling", "program": "dft", "known_error": "We have no test on magnets, and in our tests on 54 other crystals with direct gaps over 1.2 eV, it missed the refractive index measured below the gap by 3% on average."}, "notes": ["In a magnet one shift for all transitions is crude, and those within an ion's own shell, which colour many such crystals, are missing. With Np, spin–orbit coupling could lower the edge by anything from almost nothing to about 1.2 eV, and no value from this spectrum is corrected for that. If p, d or f levels of Np form a band edge, spin–orbit coupling mixes them, which can brighten a weak or forbidden transition, though not one that parity forbids, and can shrink the spread between polarisations. r²SCAN+rVV10 misplaces the f levels of Np, so the transitions from or to them are unreliable.", "Spin–orbit coupling, which is left out, splits a partly filled f shell, and may change the gap and this spectrum markedly.", "The onsets share the error of HSE06's gap. We have no test on such magnets, and in our tests on four magnetic dioxides of actinides HSE06 missed the measured gap by 0.3 eV on average.", "The remaining notes are on the crystal's structure and ground state.", "A partly filled 5f shell has several states in r²SCAN, and a calculation can end in one that is up to 0.1 eV per atom above the lowest, with another gap and another ranking of the magnetic orders.", "The ground state's moments on neptunium are the spins alone, without the orbital moments that spin–orbit coupling brings. The real moments on neptunium, and their order, may be quite different, or they may vanish.", "r²SCAN puts the filled 5f levels of neptunium too high and the empty ones too low, so the real gap may be much wider than r²SCAN's, as it was by 1.5 to 2 eV in our tests of three dioxides.", "r²SCAN+rVV10 can choose the wrong magnetic order, or give one to a crystal that really has none."], "caution": "The crystal's structure or ground state is in some doubt; see the notes after the results.", "structure": {"cell": {"a": 6.536, "b": 8.811, "c": 6.976, "beta": 91.8}, "sites": [["Na", "2i", 0, 0.241, 0], ["Sr", "1g", 0.5, 0, 0.5], ["Np", "1h", 0.5, 0.5, 0.5], ["Br", "2m", 0.2378, 0, 0.1547], ["Br", "2n", 0.2559, 0.5, 0.1702], ["Br", "4o", 0.2572, 0.2752, 0.6549]], "relaxed_in": "r²SCAN+rVV10", "starting_structure": "a calculated one from the Alexandria database"}, "values": {"refractive_index_at_long_wavelengths": 1.81, "electronic_permittivity": 3.29, "refractive_index_at_589_nm": 1.89, "refractive_index_at_589_nm_by_polarisation": {"at 12° from a": 1.89, "along b": 1.89, "at 14° from c": 1.9}, "birefringence_at_long_wavelengths": 0.032, "birefringence_at_589_nm": 0.016, "abbe_number": null, "onset_of_direct_absorption_at_1_per_μm_eV": 2.35, "onset_above_band_gap_eV": 0.05, "onset_of_direct_absorption_at_10_per_μm_eV": 5.02, "direct_absorption_at_589_nm_per_μm": 0, "efficiency_of_an_ideal_solar_cell_0.5_μm_thick_by_direct_absorption_percent": 12.8}, "ground_state": {"method": "r²SCAN+rVV10", "program": "dft", "energy_above_hull_meV_per_atom": 59, "magnetic_order": "ferromagnetic", "kind_of_order_is_decided_in_this_method": false}, "notes_on_the_results": {"notes": ["Every transition is moved up by 1.13 eV, which makes the least direct gap 2.32 eV, as in HSE06. The band gap in HSE06 is 2.30 eV, and without a phonon or the flip of a spin nothing is absorbed between the two.", "The transition across r²SCAN+rVV10's least direct gap, at Γ, is forbidden or nearly so: its Kane energy 2|p|²/m is under 0.01 eV. No transition at that point up to 3.0 eV higher has a mean Kane energy of 1 eV.", "Some polarisation reaches 1 per μm at 2.33 eV, and at 2.68 eV all of them do, a spread of 0.36 eV. The first polarisation lies at 31° from a and the last along b, 90° apart. In between, the strongest absorption falls back to 0.65 per μm, at 2.60 eV.", "Up to 9 eV, the mean ε₂, smoothed by 0.1 eV, has peaks of 0.73 at 3.4 eV, 2.5 at 5.7 eV, 3.0 at 7.3 eV and 3.0 at 8.0 eV.", "The mean index rises by 0.0088 from 656 to 486 nm, for an Abbe number of 101.1, which doesn't count, since the crystal absorbs at or near those wavelengths.", "Sunlight (AM1.5G) offers 9.0 mA/cm² above the band gap of 2.30 eV, of which a film 500 nm thick on a mirror, with no reflection at its front, absorbs 7.0. With only the radiative loss of a perfect absorber with that gap, a film's efficiency would be 12.8%.", "The remaining notes are on the crystal's structure and ground state.", "The magnetic order is undecided, since the lowest states are too close to rank with confidence.", "The gap depends on the order: in r²SCAN+rVV10 and on the same k-points, another state, with opposed spins and no net moment, has a gap that is 0.06 eV wider."]}, "run_times": {"this_property": ["HSE06 single point with band energies, 2 runs (12 atoms, 24 k-points, bands at 5 k-points, spin-polarised): 5.4 to 7.4 min each on 16 vCPUs.", "PBEsol+U single point, 2 runs (12 atoms, 8 k-points, spin-polarised): 22 s to 2.8 min each on 4 vCPUs (Intel Xeon).", "PBEsol+U search for the lowest filling of the orbitals (12 atoms, 8 k-points, spin-polarised, light settings): 3.9 min on 4 vCPUs (Intel Xeon).", "r²SCAN+rVV10 single point with independent-particle optics, 2 runs (12 atoms, 108 k-points, spin-polarised): 93 s (1 k-point for the optics, 38 empty bands) and 12 min (87 empty bands, k·p interpolation between the k-points) on 16 vCPUs (Intel Xeon).", "Together these used 7.4 vCPU-hours."]}}